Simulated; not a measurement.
{"formula": "Sc2AlGe2", "space_group": "P4/mbm", "property": "electric field gradients and quadrupole couplings", "method": {"name": "r²SCAN", "program": "dft", "known_error": "In our tests on 74 crystals, 83 quadrupole couplings of various elements lay typically 10% from the measured ones, and within 25% four times in five, though small ones can be far off."}, "notes": ["The gradients are for atoms at rest. Vzz is the tensor's principal value of largest size. A coupling is the size of eQVzz/h, for the isotope's tabulated quadrupole moment Q (Stone, IAEA, INDC(NDS)-0833, 2021)."], "caution": "Some of these results are doubtful; see the notes after them.", "structure": {"cell": {"a": 6.71, "c": 4.034}, "sites": [["Sc", "4g", 0.1748, 0.6748, 0], ["Al", "2b", 0, 0, 0.5], ["Ge", "4h", 0.3687, 0.8687, 0.5]], "relaxed_in": "r²SCAN", "starting_structure": "a calculated one from the Alexandria database"}, "values": {"sites": {"Sc": {"Vzz_1e21_V_per_m2": 1.6, "asymmetry": 0.42, "isotope": "45Sc", "quadrupole_coupling_size_MHz": 8.52, "highest_NQR_line_MHz": 1.79}, "Al": {"Vzz_1e21_V_per_m2": -0.68, "asymmetry": 0.0, "Vzz_axis": "along c", "isotope": "27Al", "quadrupole_coupling_size_MHz": 2.42, "highest_NQR_line_MHz": 0.726}, "Ge": {"Vzz_1e21_V_per_m2": -9.28, "asymmetry": 0.59, "isotope": "73Ge", "quadrupole_coupling_size_MHz": 44.0, "highest_NQR_line_MHz": 7.11}}}, "ground_state": {"method": "r²SCAN", "program": "dft", "energy_above_hull_meV_per_atom": 12, "magnetic_order": "none"}, "notes_on_the_results": {"notes": ["By Löwdin's projections, Al's p orbital along the axis of Vzz holds 0.92 electrons, and the two across it 0.69 each on average. These counts move charge from anions to cations, so they compare only between sites with like neighbours, and to about 0.03 electron. In our tests such counts followed large changes of a gradient, but not always those of about 10%.", "At Sc and Ge, a coarser mesh of k-points may change the gradient by up to a quarter, or by 0.04 × 10²¹ V/m² where it is small."]}, "run_times": {"this_property": ["r²SCAN single point with electric field gradients (10 atoms, 2,016 k-points): 13 s on 16 vCPUs (AMD EPYC).", "r²SCAN single point with electric field gradients (10 atoms, 1,024 k-points): 24 s on 4 vCPUs (AMD EPYC).", "r²SCAN single point (10 atoms, 504 k-points): 25 s on 4 vCPUs (AMD EPYC).", "Together these used 6.7 vCPU-minutes."]}}